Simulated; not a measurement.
{"formula": "K4RaU3O12", "space_group": "R-3m", "property": "spin–orbit splittings at the band edges", "method": {"name": "r²SCAN with spin–orbit coupling", "program": "dft", "known_error": "In our tests on 11 semiconductors with no atom heavier than tellurium, r²SCAN's split-off energies were typically 5% under the measured ones (in Carrier and Wei, arXiv:cond-mat/0403409), while its gaps are usually too narrow, and its spin splittings have had only one test against measurement (Sakano et al., arXiv:1205.3005)."}, "notes": ["The bands, and so the gap, were made self-consistent with spin–orbit coupling, with no atom moved.", "The crystal has an inversion, which with time reversal keeps every level twofold, so no band's spins are split.", "Coordinates of k are in the reciprocal axes of the conventional cell.", "The remaining notes are on the crystal's structure and ground state.", "Nearly all the compounds of Ra from which the hull is built are copies of like elements' compounds, so a missing competing phase is likelier than usual.", "Where empty 5f levels set the gap, that in r²SCAN can be far narrower than a hybrid functional's, and we haven't tested it against measurement.", "With spin–orbit coupling a gap in r²SCAN is usually too narrow, so it needn't be nearer the real one than the gap without."], "caution": "Some of these results are doubtful; see the notes after them.", "values": {"r²SCAN_gap_without_the_coupling_eV": 2.32, "r²SCAN_gap_with_the_coupling_eV": 1.75, "valence_top_at": "Γ", "conduction_bottom_at": "zone-boundary point k = (0, 1, 0.5)", "valence_spin_splitting_meV": 0, "valence_spin_splitting_coefficient_α_eV_Å": 0, "conduction_spin_splitting_meV": 0, "conduction_spin_splitting_coefficient_α_eV_Å": 0}, "structure": {"cell": {"a": 12.35, "c": 7.775}, "sites": [["K", "3a", 0, 0, 0], ["K", "9d", 0.5, 0, 0.5], ["Ra", "3b", 0, 0, 0.5], ["U", "9e", 0.5, 0, 0], ["O", "18g", 0.249, 0, 0.5], ["O", "18h", 0.0916, 0.9084, 0.2041]], "relaxed_in": "r²SCAN", "starting_structure": "a guess, made by putting other elements into another crystal's structure, with its cell estimated from like compounds, by learned potentials and a fit to DFT's volumes"}, "ground_state": {"method": "r²SCAN", "program": "dft", "energy_above_hull_meV_per_atom": 4, "magnetic_order": "none"}, "notes_on_the_results": {"notes": ["Without the coupling, the valence edge at Γ has three levels within 167 meV. With it, the second pair of levels there lies 83 meV lower than the first, and the third 712 meV lower. The closest fit to one threefold level has a split-off energy of 655 meV. That doesn't count as a value, since without the coupling another level lies only 198 meV beyond them, and may be among those pairs.", "Without the coupling, the conduction edge at the zone-boundary point k = (0, 1, 0.5) has three levels within 52 meV. With it, the second pair of levels there lies 122 meV higher than the first, and the third 155 meV higher. The closest fit to one threefold level has a split-off energy of 131 meV. That doesn't count as a value, since they may be unrelated f levels of U."]}, "run_times": {"this_property": ["r²SCAN+SOC single point with band energies (20 atoms, 3×3×3 k-mesh, with a search for the band edges over many further k-points): 92 s on 16 vCPUs (AMD EPYC)."]}}